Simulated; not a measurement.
{"formula": "C4H16Cl4CuN2O2", "space_group": "C2/c", "property": "electric field gradients and quadrupole couplings", "method": {"name": "r²SCAN+rVV10", "program": "dft", "known_error": "In our tests on 74 crystals, none a known magnet or with a U, 83 quadrupole couplings lay typically 10% from the measured ones, but small ones can be far off, and in four salts with nearly degenerate d orbitals Fe's Mössbauer splittings were mostly 1.6 to 3 times too large."}, "notes": ["The gradients are for atoms at rest. Vzz is the tensor's principal value of largest size. A coupling is the size of eQVzz/h, for the isotope's tabulated quadrupole moment Q (Stone, IAEA, INDC(NDS)-0833, 2021). A site's number counts its element's sites in the structure's order.", "The gradients are those of the magnetic state, whose order, uneven filling of the orbitals or slight distortion can give a site a gradient or an asymmetry that the structure's symmetry forbids. Where it makes a site's atoms differ, the largest is given. An NQR line leaves out the hyperfine field of that order, which would split it.", "Our tests had no ²H, and no ¹⁴N in a molecule. Where water or a CH₃, NH₃ or NH₄ group turns, a measured coupling is an average, and can be far smaller.", "The remaining notes are on the crystal's structure and ground state.", "r²SCAN binds monovalent Cu in halides too weakly against divalent Cu and the metal, by 0.3 to 0.5 eV for each Cu atom in our tests against measurement. So it makes the real CuCl, CuBr and CuI unstable, and halides with less Cu too stable.", "Without a U, the gap in r²SCAN+rVV10 of a compound with moments on an open d shell can be several times too narrow.", "r²SCAN+rVV10 can choose the wrong magnetic order, or give one to a crystal that really has none."], "caution": "Some of these results are doubtful; see the notes after them.", "structure": {"cell": {"a": 10.463, "b": 7.062, "c": 16.494, "beta": 103.96}, "sites": [["N", "8f", 0.2449, 0.2498, 0.0857], ["H", "8f", 0.0378, 0.0906, 0.6532], ["H", "8f", 0.0778, 0.2996, 0.6739], ["H", "8f", 0.1011, 0.4131, 0.0058], ["H", "8f", 0.1113, 0.0688, 0.0078], ["H", "8f", 0.1546, 0.2444, 0.8847], ["H", "8f", 0.1928, 0.2484, 0.1311], ["H", "8f", 0.2292, 0.4543, 0.5725], ["H", "8f", 0.2473, 0.0468, 0.5755], ["Cu", "4e", 0, 0.3467, 0.25], ["C", "8f", 0.2069, 0.4214, 0.0326], ["C", "8f", 0.2172, 0.0741, 0.0344], ["O", "8f", 0.0148, 0.2197, 0.6356], ["Cl", "8f", 0.0412, 0.2323, 0.3801], ["Cl", "8f", 0.1988, 0.473, 0.251]], "relaxed_in": "r²SCAN+rVV10", "starting_structure": "a measured one from the Crystallography Open Database"}, "values": {"sites": {"N": {"Vzz_1e21_V_per_m2": -2.47, "asymmetry": 0.78, "isotope": "14N", "quadrupole_coupling_size_MHz": 1.22, "highest_NQR_line_MHz": 1.15}, "H1": {"Vzz_1e21_V_per_m2": 4.08, "asymmetry": 0.1, "isotope": "2H", "quadrupole_coupling_size_MHz": 0.282, "highest_NQR_line_MHz": 0.219}, "H2": {"Vzz_1e21_V_per_m2": 3.77, "asymmetry": 0.12, "isotope": "2H", "quadrupole_coupling_size_MHz": 0.261, "highest_NQR_line_MHz": 0.203}, "H3": {"Vzz_1e21_V_per_m2": 2.66, "asymmetry": 0.06, "isotope": "2H", "quadrupole_coupling_size_MHz": 0.184, "highest_NQR_line_MHz": 0.141}, "H4": {"Vzz_1e21_V_per_m2": 2.67, "asymmetry": 0.06, "isotope": "2H", "quadrupole_coupling_size_MHz": 0.185, "highest_NQR_line_MHz": 0.141}, "H5": {"Vzz_1e21_V_per_m2": 2.17, "asymmetry": 0.04, "isotope": "2H", "quadrupole_coupling_size_MHz": 0.15, "highest_NQR_line_MHz": 0.114}, "H6": {"Vzz_1e21_V_per_m2": 2.96, "asymmetry": 0.04, "isotope": "2H", "quadrupole_coupling_size_MHz": 0.204, "highest_NQR_line_MHz": 0.156}, "H7": {"Vzz_1e21_V_per_m2": 2.67, "asymmetry": 0.07, "isotope": "2H", "quadrupole_coupling_size_MHz": 0.184, "highest_NQR_line_MHz": 0.142}, "H8": {"Vzz_1e21_V_per_m2": 2.65, "asymmetry": 0.06, "isotope": "2H", "quadrupole_coupling_size_MHz": 0.183, "highest_NQR_line_MHz": 0.14}, "Cu": {"Vzz_1e21_V_per_m2": -14.9, "asymmetry": 0.05, "Vzz_axis": "along b", "isotope": "63Cu", "quadrupole_coupling_size_MHz": 79.1, "highest_NQR_line_MHz": 39.5}, "C1": {"Vzz_1e21_V_per_m2": 3.73, "asymmetry": 0.38}, "C2": {"Vzz_1e21_V_per_m2": 3.77, "asymmetry": 0.4}, "O": {"Vzz_1e21_V_per_m2": -14.3, "asymmetry": 0.81, "isotope": "17O", "quadrupole_coupling_size_MHz": 8.84, "highest_NQR_line_MHz": 2.41}, "Cl1": {"Vzz_1e21_V_per_m2": 11.4, "asymmetry": 0.3, "isotope": "35Cl", "quadrupole_coupling_size_MHz": 22.6, "highest_NQR_line_MHz": 11.5}, "Cl2": {"Vzz_1e21_V_per_m2": 11.4, "asymmetry": 0.27, "isotope": "35Cl", "quadrupole_coupling_size_MHz": 22.6, "highest_NQR_line_MHz": 11.4}}}, "ground_state": {"method": "r²SCAN+rVV10", "program": "dft", "energy_above_hull_meV_per_atom": 87, "magnetic_order": "ferromagnetic", "kind_of_order_is_decided_in_this_method": false}, "notes_on_the_results": {"notes": ["By Löwdin's projections, Cu's d orbitals hold 9.41 electrons, and dxy + dx²−y² − (dxz + dyz)/2 − dz² is −0.54, with z along the axis of Vzz. These counts move charge from anions to cations, so they compare only between sites with like neighbours, and to about 0.03 electron. A positive imbalance makes Vzz more positive, but uneven p orbitals, which aren't counted, often outweigh it.", "Where the asymmetry is near 1, Vzz's sign and axis say little.", "The remaining notes are on the crystal's structure and ground state.", "Its volume ends 6% smaller than in the measured structure from which it began. The calculation leaves out thermal and zero-point expansion.", "The magnetic order is undecided, since the lowest states are too close to rank with confidence."]}, "run_times": {"this_property": ["r²SCAN+rVV10 single point with electric field gradients (58 atoms, 72 k-points, spin-polarised): 59 s on 16 vCPUs (AMD EPYC).", "r²SCAN+rVV10 single point (58 atoms, 72 k-points, spin-polarised): 68 s on 16 vCPUs (AMD EPYC).", "Together these used 34 vCPU-minutes."]}}